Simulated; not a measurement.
{"formula": "ScTi2Al2", "space_group": "P4/mbm", "property": "plasma frequency and Fermi velocity", "method": {"name": "r²SCAN", "program": "The DFT code and BoltzTraP2 26.3.1", "known_error": "In our tests on 28 metals, its plasma frequencies missed the measured ones by 13% in the median and were mostly too high, most of all in the magnets Fe and FeSn, at 1.7 and 2.6 times the measured."}, "notes": ["BoltzTraP2 interpolated the bands from 392 irreducible k-points. The sums over the Fermi surface are at 300 K, without spin–orbit coupling. The plasma frequency is Drude's, unscreened. All electrons are taken to have one mean free path λ, which isn't calculated. Correlations that make electrons heavier are left out.", "These are the figures of the magnetic order that is given, and can change much with that order.", "The remaining notes are on the crystal's structure and ground state.", "r²SCAN can give a metal moments that are too large, or that the real one lacks, and can choose the wrong order."], "structure": {"cell": {"a": 7.489, "c": 3.261}, "sites": [["Sc", "2a", 0, 0, 0], ["Ti", "4h", 0.1728, 0.6728, 0.5], ["Al", "4g", 0.3753, 0.8753, 0]], "relaxed_in": "r²SCAN", "starting_structure": "a calculated one from the Alexandria database"}, "values": {"plasma_frequency_eV": 1.27, "rms_fermi_velocity_1e5_m_per_s": 0.97, "resistivity_times_mean_free_path_1e-16_ohm_m2": 32.8, "lowest_plasma_frequency_eV": 1.23, "highest_plasma_frequency_eV": 1.35, "resistivity_times_mean_free_path_along_best_axis_1e-16_ohm_m2": 29.9, "resistivity_times_mean_free_path_along_worst_axis_1e-16_ohm_m2": 34.6}, "ground_state": {"method": "r²SCAN", "program": "dft", "energy_above_hull_meV_per_atom": 76, "magnetic_order": "antiferromagnetic"}, "notes_on_the_results": {"notes": ["The plasma frequency is 1.23 eV in the ab plane and 1.35 along c, with a root mean square of 1.27. On their own k-mesh, these sums have 1.21 states per eV and atom at the Fermi level.", "The resistivity times λ is 34.6 × 10⁻¹⁶ Ω m² in the ab plane and 29.9 along c, with a harmonic mean of 32.8."]}, "run_times": {"this_property": ["r²SCAN single point with band energies, 7 runs (20 atoms, 250 k-points, spin-polarised): from 24 s (bands at 30 k-points) to 2.4 min (bands at 392 k-points) on 16 vCPUs, summing to 8.4 min.", "BoltzTraP2, band interpolation and Boltzmann transport, 4 runs (20 atoms): from 4 s (24 bands, 30 irreducible k-points) to 8 s (28 bands, 392 irreducible k-points) on 4 vCPUs (AMD EPYC), summing to 22 s.", "Together these used 2.3 vCPU-hours."]}}